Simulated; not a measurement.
{"formula": "V4Ir2CN", "space_group": "P-3m1", "property": "Mössbauer parameters", "of": {"nucleus": "193Ir"}, "method": {"name": "r²SCAN", "program": "dft", "known_error": "These runs use's own PAW data, which differ from the ground state's."}, "notes": ["Spin–orbit coupling is left out, which can move the gradients at and beside Ir. In our tests it moved some heavy elements' by next to nothing, and Bi's in Bi₂Se₃ by over half."], "structure": {"cell": {"a": 2.839, "c": 12.948}, "sites": [["V", "2d", "1/3", "2/3", 0.0877], ["V", "2d", "1/3", "2/3", 0.415], ["Ir", "2d", "1/3", "2/3", 0.7484], ["C", "1a", 0, 0, 0], ["N", "1b", 0, 0, 0.5]], "relaxed_in": "r²SCAN", "starting_structure": "a calculated one, made by putting other elements into a structure from the Materials Project or the Crystallography Open Database and relaxing it with the learned potential PET-OMat"}, "values": {"sites": {"Ir": {"isomer_shift_mm_per_s": 0.57, "quadrupole_splitting_mm_per_s": -2.31, "Vzz_1e21_V_per_m2": -15.0, "asymmetry": 0, "Vzz_axis": "along c"}}}, "ground_state": {"method": "r²SCAN", "program": "dft", "energy_above_hull_meV_per_atom": 25, "magnetic_order": "none"}, "notes_on_the_results": {"notes": ["The parameters are for atoms at rest. Velocities are for the γ ray of 73 keV. The splitting has the sign of eQVzz, for the ground level's tabulated quadrupole moment Q of +751 mb (Stone, IAEA, INDC(NDS)-0833, 2021).", "By Löwdin's projections in the DFT code, Ir's d orbitals hold 7.90 electrons, and dxy + dx²−y² − (dxz + dyz)/2 − dz² is −0.08, with z along the axis of Vzz. These counts move charge from anions to cations, so they compare only between sites with like neighbours, and to about 0.03 electron. A positive imbalance makes Vzz more positive, but uneven p orbitals, which aren't counted, often outweigh it.", "The isomer shift is against Ir metal, from the density at the nucleus by a straight line that is fitted to the measured shifts of 7 sites. So few sites make the known error itself unsure, and five of them are complex ions, which we calculated in salts of our own choice."]}, "run_times": {"this_property": ["r²SCAN single point with electric field gradients (8 atoms, 4,500 k-points): 86 s on 4 vCPUs (Intel Xeon).", "r²SCAN single point with electric field gradients on a coarser k-mesh as a check (8 atoms, 2,420 k-points): 23 s on 4 vCPUs (Intel Xeon).", "r²SCAN single point (8 atoms, 972 k-points): 17 s on 4 vCPUs (AMD EPYC).", "Together these used 8.4 vCPU-minutes."]}}